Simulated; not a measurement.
{"property": "binding of a point defect to a dislocation", "host": "InP", "host_structure": "zinc-blende", "dislocation": "90° Shockley partial", "burgers_vector": "1/6⟨112⟩, 2.41 Å long", "line": "⟨110⟩", "glide_plane": "{111}", "core": "P core", "form": "glide set, with the double-period reconstruction", "defect": "Mg in place of In", "series": ["Substitutes for In, and its vacancy, at the 90° Shockley partial (P core; double period) in InP, by defect", "Mg in place of In at the dislocations of InP, by dislocation"], "definition": "The defect's energy in the perfect crystal less that at its best place found at the core, each over the same cell without it, so that a positive value means attraction. The defect is defined by the atoms added and removed, and may take any shape. The main value has the Fermi level at the middle of each method's own gap, and on each side the charge that HSE06 makes stable there, among those found. The cores' own bands keep their filling.", "cell": "A periodic cell of 576 atoms, 16.7 Å long along the line, has two straight dislocations of opposite sign, joined by a ribbon of intrinsic stacking fault. Each lies 20 Å from the nearest other, and the cell was strained to cancel its mean stress, except along the line. The two cores are chemically unlike, and can carry opposite charges, which shifts each one's electrostatic potential. One dislocation takes the defect.", "method": "Plane-wave PAW DFT in our DFT code, at 0 K, with no vibrations or spin–orbit coupling. Every run has a cutoff of 330 eV (the middle of its fade, and below the program's default for many elements) and Gaussian smearing of 0.01 eV. r²SCAN relaxed the structures, at its own lattice. The values in HSE06 and a dielectric-dependent r²SCAN hybrid (10.3% exact exchange, which is 1/ε∞ in r²SCAN) are single points on those. Each supercell's energy follows our DFT code's search for lower electronic states, magnetic ones included. The reference is a perfect supercell of 576 atoms with the same length along the line. Forces are under 0.02 eV/Å, at the k-point (¼, ¼, ¼). Charged cells have Kumagai and Oba's correction, with r²SCAN's static permittivity (a mean of 12.7), and the two cells are aligned by the potential at the atoms farthest from the cores. A charge counts only where our own test finds its carriers bound to the defect, and not spread through the cell or along a core. A carrier that only a hybrid's own relaxation would trap is missed.", "search": "At the core the learned potential PET-MAD made 65 relaxations, from unlike sites and from random leaps. At each charge of the main search another learned potential relaxed 45 starts. DFT relaxed 12 structures: the lowest of those and some sites picked for their strain or bonding, and at other charges its own lowest and some with a bond opened. The perfect crystal was searched likewise, with 3 in DFT.", "known_errors": "This kind of calculation missed its small check against measurements. In Si, r²SCAN binds neutral O 44% and neutral B 90% more strongly than measured, and neutral Au 53% more weakly, though measurements average over sites. A weaker check of sites, mostly against images of nitride alloys, passed with 9 of 10: in eight cases in GaN, AlN and diamond (four from one experiment) r²SCAN puts the solute on the observed side of the core, as its size alone would, and in GaN it picks the dislocation that gathers more Al, but not the one that gathers more Mg. Binding energies in other hosts, and the charge levels, are unchecked. In 15 repeats, a cell with 1.8 times the atoms changed r²SCAN's binding by 0.025 eV (3%) on average, and by up to 0.08 eV (20%) for a charged dopant in GaAs. In 5, a longer line changed it by 0.016 eV (1%) on average. In 29 random cases, two searches from different seeds, one twice as wide and neither with exchanges of atoms, gave main values within 0.05 eV in 25. For a vacancy and an interstitial in SiC they differed by 0.6 and 0.7 eV (19 and 66%). In 6 cases the energy at some charge differed by over 0.1 eV, so the other charges and the levels are less sure. On 67 bindings in 14 semiconductors, r²SCAN in VASP differed by 0.024 eV (2%) on average, and at most by 0.18 eV (43%), for Cu in InP. That leaves out five in which VASP ended in another spin state, and those in which it gave no value. In 58 tests of r²SCAN, PBEsol and RPBE on small cells, these settings gave forces within 0.5% of those at 600 eV with the default cores.", "doubts": ["A charged defect's binding here includes the electrostatic potential of a charged line, which depends on the distance to the other core, and in a real crystal on its screening."], "charge": {"at_the_core": -1, "in_the_perfect_crystal": -1}, "binding_energy_eV": {"r²SCAN": 0.57, "HSE06": 0.61, "dielectric-dependent r²SCAN hybrid": 0.6}, "agreement": "All find attraction. They span 0.04 eV, or 7% of their mean size.", "by_charge": {"+1": {"r²SCAN at the core": "changes the other dislocation's bonds, probably by passing carriers to it", "r²SCAN in the perfect crystal": "leaves holes in a band"}, "0": {"r²SCAN at the core": "leaves holes in a band", "r²SCAN in the perfect crystal": "leaves holes in a band"}, "−1": {"r²SCAN at the core": "4 P at 2.53–2.67 Å, 0.0 μB", "r²SCAN in the perfect crystal": "4 P at 2.53 Å, 0.0 μB", "binding_eV": {"r²SCAN": 0.57, "HSE06": 0.61}}}, "charge_levels": {"about": "Transitions between the charges that count, in eV above the perfect crystal's valence edge, so with no shallow, hydrogen-like ones. HSE06 has only the charges that r²SCAN makes stable in or near its gap, at the core or in the crystal. The core's are given only within the window in which the clean core stays neutral, as judged by the clean array's bands and by opening a bond to trap two carriers. Here it's narrowed by a deeper trap, which separate runs found by relaxing a guest's charged form without the guest.", "r²SCAN": {"crystal's_gap": 1.03, "in_the_perfect_crystal": "none found", "window": [0.49, 0.97], "at_the_core": "none found", "binding_eV_with_the_Fermi_level_at_the_window's_ends": [0.57, 0.57]}, "HSE06": {"crystal's_gap": 1.36, "in_the_perfect_crystal": "none found", "window": [0.55, 1.23], "at_the_core": "none found", "binding_eV_with_the_Fermi_level_at_the_window's_ends": [0.61, 0.61]}}, "by_place": {"about": "r²SCAN's binding at each unlike place that it relaxed, with the charge −1 there and in the perfect crystal.", "columns": ["x from the core's middle (Å)", "y", "the clean site's volume (% over the crystal's)", "nearest atoms", "binding (eV)"], "rows": [[-0.6, 0.9, 4.4, "4 P at 2.53–2.67 Å", 0.57], [0.8, 1.0, 3.9, "4 P at 2.54–2.64 Å", 0.54], [-3.8, 0.9, 5.9, "4 P at 2.50–2.66 Å", 0.51], [4.1, 0.9, 6.3, "4 P at 2.49–2.68 Å", 0.5], [-2.3, -6.1, -3.4, "4 P at 2.49 Å", 0.07], [-11.9, -9.3, 0.0, "4 P at 2.52–2.53 Å", 0.0, "between the dislocations"]]}, "structures_in_r²SCAN": {"about": "Of the main states. Atoms are given in Å from the guest, with z along the line, and at the core y normal to {111}. The crystal's nearest neighbours are 2.56 Å apart. A Löwdin charge depends on its basis, and suits only a comparison of the two places.", "clean_core": {"period_ang": 8.35, "in_8.35_ang_of_line": {"rings_of_3_4_5_or_7_atoms": {"5": 4, "7": 8}, "atoms_without_their_four_usual_neighbours": {"P bonded to 3 In and 1 P": 4}}, "shortest_and_longest_bonds_ang": {"In–P": [2.49, 2.71], "P–P": [2.24, 2.24]}, "least_and_greatest_bond_angle_deg": [92, 133]}, "at_the_core": {"ang_from_the_core's_middle": 1.1, "side": "away from the extra half-plane (stretched)", "clean_site's_Voronoi_volume_percent_over_the_crystal's": 4.4, "clean_site's_neighbours": {"P": 4}, "electron's_potential_energy_at_the_clean_site_over_the_far_atoms'_eV": -0.52, "nearest_atoms": "4 P at 2.53–2.67 Å", "ang_off_its_site": 0.05, "host_atoms_that_moved_over_0.3_bonds": 0, "Lowdin_charge_e": 1.43, "moment_added_to_the_cell_muB": 0.0, "charge_correction_eV": 0.05, "atoms": ["Mg 0.00 0.00 0.00", "P -2.24 -0.96 -0.68", "P 1.51 -1.01 -1.78", "P 0.70 2.43 -0.47", "P -0.17 -1.03 2.46", "In -0.48 3.33 1.58", "In -3.51 -0.03 1.30", "P 3.61 -1.06 -0.98", "In 0.52 -3.50 1.81", "P -2.24 -1.07 3.27", "P -2.99 2.51 1.48", "In -0.48 3.35 -2.55", "In -3.23 -0.02 -2.80", "In 0.80 -3.46 -2.40", "In 1.43 0.01 4.13", "In 1.46 0.02 -4.19", "In -2.77 -3.44 -0.61", "P 0.84 2.50 3.73"]}, "in_the_perfect_crystal": {"nearest_atoms": "4 P at 2.53 Å", "ang_off_its_site": 0.01, "host_atoms_that_moved_over_0.3_bonds": 0, "Lowdin_charge_e": 1.43, "moment_added_to_the_cell_muB": 0.0, "charge_correction_eV": 0.05, "atoms": ["Mg 0.00 0.00 0.00", "P 1.19 -0.84 2.06", "P 1.19 -0.84 -2.06", "P -2.38 -0.84 0.00", "P 0.00 2.53 0.00", "In -2.42 -3.37 0.00", "In 0.03 -0.01 4.15", "In -3.60 -0.02 2.06", "In -3.60 -0.01 -2.06", "In 1.21 -3.37 2.10", "In 1.21 -3.37 -2.10", "In 0.03 -0.01 -4.15", "In -1.18 3.41 -2.05", "In -1.18 3.41 2.06", "In 3.58 -0.02 -2.10", "In 3.58 -0.01 2.10", "In 2.37 3.41 0.00"]}}, "run_times": ["r²SCAN relaxation of the host alone in the dipole's cell, with a search for lower electronic states, in our DFT code (576 atoms): 53 s on one H100.", "a search of a defect's sites and shapes, with the learned potential PET-MAD, 2 runs (576 atoms): 186 to 264 s each on 16 vCPUs (AMD EPYC).", "r²SCAN relaxation of the defect in the dipole's cell, with a search for lower electronic states, in our DFT code, 12 runs (576 atoms): 49 to 460 s each on one H100.", "relaxations with a learned potential, and not DFT, 6 runs (576 atoms): 3 to 8 s each on one shared H100.", "HSE06 single point of the defect in the dipole's cell, with a search for lower electronic states, in our DFT code, 2 runs (576 atoms): 127 to 131 s each on one H100.", "HSE06 single point of the host alone in the dipole's cell, with a search for lower electronic states, in our DFT code (576 atoms): 114 s on one H100.", "r²SCAN relaxation of carriers that the clean core traps, in the dipole's cell, with a search for lower electronic states, in our DFT code (576 atoms): 789 s on one H100.", "r²SCAN relaxation of carriers that the clean core traps, in the dipole's cell, with a search for lower electronic states, in our DFT code (576 atoms): 63 s on one H200.", "HSE06 single point of carriers that the clean core traps, in the dipole's cell, with a search for lower electronic states, in our DFT code (576 atoms): 121 s on one H100.", "dielectric-dependent r²SCAN hybrid single point of the defect in the dipole's cell, with a search for lower electronic states, in our DFT code (576 atoms): 175 s on one H100.", "dielectric-dependent r²SCAN hybrid single point of the host alone in the dipole's cell, with a search for lower electronic states, in our DFT code (576 atoms): 139 s on one H200.", "r²SCAN relaxation of the host alone in the perfect supercell, with a search for lower electronic states, in our DFT code (576 atoms): 46 s on one H100.", "r²SCAN relaxation of the defect in the perfect supercell, with a search for lower electronic states, in our DFT code, 3 runs (576 atoms): 54 to 100 s each on one H100.", "HSE06 single point of the defect in the perfect supercell, with a search for lower electronic states, in our DFT code (576 atoms): 132 s on one H100.", "HSE06 single point of the host alone in the perfect supercell, with a search for lower electronic states, in our DFT code (576 atoms): 111 s on one H200.", "dielectric-dependent r²SCAN hybrid single point of the defect in the perfect supercell, with a search for lower electronic states, in our DFT code (576 atoms): 166 s on one H100.", "dielectric-dependent r²SCAN hybrid single point of the host alone in the perfect supercell, with a search for lower electronic states, in our DFT code (576 atoms): 148 s on one H200."]}